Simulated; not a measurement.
{"formula": "BiZn2SbO6", "space_group": "R3", "property": "surface energy and band edges", "of": {"face": "(1 0 -1 4)", "terminations": ["half a plane of O, with O at 0.44 Å and Zn at 1.02 Å beneath it as cut", "half a plane of O, with O at 0.49 Å and O at 0.86 Å beneath it as cut"]}, "method": {"name": "r²SCAN on a slab", "program": "dft"}, "notes": ["The cut leaves half of one plane on each side, and a face that ends in a whole plane can have very different values.", "The cut breaks 5.7 Bi–O (2.23 to 2.57 Å), 4.6 Zn–O (1.91 to 2.24 Å) and 3.4 Sb–O (2.00 Å) bonds per nm², for the two new faces together.", "The slab's two sides differ, so its energy and stress are their means, and any pair of numbers is in the order of the terminations.", "The slab is bare and stoichiometric. A learned potential (PET-OMat) chose its cut.", "The values leave out spin–orbit coupling.", "The remaining notes are on the crystal's structure and ground state.", "With spin–orbit coupling a gap in r²SCAN is usually too narrow, so it needn't be nearer the real one than the gap without."], "caution": "Some of these results are doubtful; see the notes after them.", "values": {"mean_surface_energy_J_per_m2": null, "ionisation_energy_eV": null, "electron_affinity_eV": null}, "structure": {"cell": {"a": 5.329, "c": 16.085}, "sites": [["Bi", "3a", 0, 0, 0], ["Zn", "3a", 0, 0, 0.2034], ["Zn", "3a", 0, 0, 0.79], ["Sb", "3a", 0, 0, 0.5177], ["O", "9b", 0.0012, 0.6907, 0.5876], ["O", "9b", 0.0294, 0.3424, 0.1171]], "relaxed_in": "r²SCAN", "starting_structure": "a calculated one from the Alexandria database", "slab": {"atoms": 120, "thickness_A": 18.2, "surface_cell": {"a": 8.16, "b": 10.66, "gamma": 90.0}}}, "ground_state": {"method": "r²SCAN", "program": "dft", "energy_above_hull_meV_per_atom": 60, "magnetic_order": "none"}, "notes_on_the_results": {"notes": ["As cut, the slab has an electric field inside, from a polar cut or from charge that passes between its sides, and it wasn't relaxed. Another termination of this face needn't have one. Such a field tilts a slab's levels, and makes its energy depend on its thickness. So its figures are unreliable, and none is given as a value.", "The remaining notes are on the crystal's structure and ground state.", "Without spin–orbit coupling, a wide gap in r²SCAN of an oxide of Bi is typically within about 10% of the measured edge of absorption."], "on_the_method": {"known_error": "None applies, since it gives no value."}}, "run_times": {"this_property": ["The learned potential PET-OMat, first guess at the structure, which DFT may not use (10 atoms): 11 s on 4 vCPUs (Intel Xeon).", "The learned potential PET-OMat, screening and relaxations of candidate slabs, 6 runs (at most 128 atoms): from 1.8 min (1 face) to 12 min (13 faces) on 16 vCPUs, summing to 25 min.", "r²SCAN single point, 23 runs: from 8 s (20 atoms, 72 k-points) to 5.4 min (120 atoms, 42 k-points, cell with vacuum) on 16 vCPUs, summing to 34 min.", "r²SCAN single point, 6 runs: from 13 s (10 atoms, 120 k-points) to 62 s (40 atoms, 4 k-points, cell with vacuum) on 4 vCPUs, summing to 3.0 min.", "r²SCAN relaxation in a fixed cell, 2 runs (6 k-points, cell with vacuum): 18 s (40 atoms, 7 steps) and 35 s (60 atoms, 9 steps) on 16 vCPUs (AMD EPYC).", "r²SCAN single point with band energies (60 atoms, 12 k-points, bands at 20 k-points, cell with vacuum): 53 s on 16 vCPUs (AMD EPYC).", "r²SCAN single point with band energies, 2 runs (10 atoms, bands at 1 k-point): 5 s (4×4×4 k-mesh) and 12 s (81 k-points) on 4 vCPUs.", "HSE06 single point with band energies (10 atoms, 81 k-points, bands at 4 k-points): 24 s on 16 vCPUs (AMD EPYC).", "HSE06 single point (40 atoms, 4 k-points, cell with vacuum): 41 s on 16 vCPUs (AMD EPYC).", "Together these used 17 vCPU-hours.", "These runs were for 7 cuts of its faces together."]}}